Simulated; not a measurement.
{"formula": "Li3AuGa2", "space_group": "I4_1/amd", "property": "optical response and colour of a metal", "method": {"name": "r²SCAN", "program": "dft", "known_error": "In our tests on 21 metals, its reflectance near 633 nm missed the measured one by 4 percentage points in the median, but by 19 to 28 in copper, TiN and AuAl₂, and in an earlier test by 38 in VN."}, "notes": ["The spectrum is that of independent particles, without local fields or spin–orbit coupling. The free electrons' damping isn't calculated, but taken as 0.1 eV. The transitions between bands are smeared by 0.1 eV, and their lifetimes, which would smooth peaks and dips, are left out.", "A reflectance is a flat surface's at normal incidence, and the colour is that of its mirror reflection in daylight. They and ε are means over polarisations. The film is free-standing and has that mean ε, and the sunlight is AM1.5G. The sphere is far smaller than the wavelength, and a value for a range is a mean over photon energy. The dip is the lowest clear local minimum from 390 to 750 nm, and its place is only rough.", "The lowest plasmon is taken as the first energy at which ε₁ rises through zero with an ε₂ under 2, or under 5 if that zero is sharp. The strongest peak of energy loss can lie far higher. Over 8 eV ε₁ often grazes zero, so the plasmon can be many eV wide, and another zero could have counted. Its energy hasn't been tested against measurement."], "structure": {"origin_choice": 2, "cell": {"a": 4.346, "c": 18.632}, "sites": [["Li", "4a", 0, 0.75, 0.125], ["Li", "8e", 0, 0.25, 0.2081], ["Au", "4b", 0, 0.25, 0.375], ["Ga", "8e", 0, 0.25, 0.042]], "relaxed_in": "r²SCAN", "starting_structure": "a guess, made by putting other elements into another crystal's structure, and relaxing or resizing it with learned potentials"}, "values": {"unscreened_plasma_energy_of_free_electrons_eV": 6.48, "least_unscreened_plasma_energy_over_polarisations_eV": 5.65, "polarisation_of_plasmon_and_onset": "across c", "lowest_plasmon_eV": 13.51, "interband_onset_eV": null, "reflectance_percent": {"450 nm": 33, "550 nm": 69, "633 nm": 74, "650 nm": 75}, "permittivity_at_633_nm": {"ε1": -11, "ε2": 7.0}, "dip_in_reflectance": {"wavelength_nm": 420, "reflectance_percent": 25}, "interband_ε2": {"0.5 eV": 52, "0.75 eV": 51, "1 eV": 25, "1.25 eV": 13, "1.5 eV": 8.5, "2 eV": 6.3, "3 eV": 4.5, "5 eV": 7.3}, "plasmonic_quality_−ε1/ε2_at_633_nm": 1.5, "colour_CIELAB": {"L*": 86, "a*": -6, "b*": 31, "C*": 31}, "sunlight_absorbed_by_an_opaque_piece_percent": 26, "daylight_through_a_10_nm_film_percent": 51, "width_of_hyperbolic_range_eV": 0.0, "absorption_of_a_small_sphere_in_water_um2_per_um3": {"400 to 700 nm": 36, "700 to 1350 nm": 2.9}, "mean_interband_ε2_from_800_to_2500_nm": 29}, "ground_state": {"method": "r²SCAN", "program": "dft", "energy_above_hull_meV_per_atom": 0, "magnetic_order": "none"}, "notes_on_the_results": {"notes": ["The free electrons' plasma energy is 6.48 eV (6.8 across c and 5.7 along c). The plasmon is given for light polarised across c, where the crystal conducts best. That polarisation's ε₁ first rises through zero at 2.91 eV, but with an ε₂ of 4.9 that is too damped to count as a plasmon. With such a loss a zero counts only if its width is under a fifth of its energy, and this one's width is 0.89 eV. The lowest zero that is sharp, or has little loss, is the plasmon at 13.51 eV. By axis, the lowest plasmons are: none under 8 eV (a zero at 2.91 eV is too damped) across c and 2.75 eV along c.", "Up to 8 eV, the mean ε₂ of the transitions between bands has a local peak of 14 at 4.1 eV. For light polarised across c, the ε₂ of the transitions between bands is already over 1 at 0.3 eV, the lowest energy that is looked at, so no onset is given. A clear window, in which it stays under 1 just above the plasmon, is looked for only where the plasmon lies under 5 eV.", "At 633 nm, by axis, ε is −9.4 + 8.5i across c and −13 + 4.0i along c. Depending on the polarisation, it reflects 68% across c and 86% along c, a contrast of 18 points.", "Between 0.5 and 5 eV, a small sphere of it in water absorbs with its most prominent peak at 2.53 eV, where its cross-section for each volume is 76 μm² per μm³ and ε is −3.2 + 2.0i for the polarisation that absorbs most. The sphere's plasmon needs ε₁ near −3.5 and a small ε₂.", "From 2.76 eV to 2.91 eV, ε₁ is negative for one polarisation and positive for another. But to count as hyperbolic it has to be larger in size than ε₂ in both, and no such range is 0.05 eV wide. Within that stretch it comes nearest at 2.78 eV, where ε is −1.5 + 4.9i across c and 0.48 + 1.7i along c."]}, "run_times": {"this_property": ["r²SCAN single point with independent-particle optics (12 atoms, 400 k-points, 200-point k-mesh for the optics, 111 bands, k·p interpolation between the k-points): 69 s on 4 vCPUs (Intel Xeon)."]}}